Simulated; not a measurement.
{"material": "amorphous B₀.₅Si₀.₅O₁.₅N₀.₁₇ on GaN", "family": "amorphous insulators on GaN and silicon carbide", "design": {"channel": "GaN", "host": "Si", "guest": "B", "share": 0.5, "nitrogen": 0.1}, "what": "one cell of amorphous B₀.₅Si₀.₅O₁.₅N₀.₁₇", "formula": "B24N8O72Si24", "method": "Quenched from the melt with the learned potential PET-MAD, which also gave the vibrations, and relaxed with its cell in r²SCAN (our DFT code). The gap with vibrations is from one snapshot, so its difference from the gap at rest is noisy. A gap is at Γ. It passes over one filled level for every 20 anions, and up to as many empty ones that are spread over fewer than ten atoms. The optical permittivity is from r²SCAN in VASP.", "check_against_measurements": {"summary": "Barriers for holes were compared with 18 photoemission values from three groups, mostly of simple oxides on GaN. A change of insulator within one group's values was 0.63 eV off, against 1.03 eV for predicting no change, but among the metal oxides alone it was hardly better than predicting no change. Barriers for electrons failed the same check (1.6 eV off, no better than no change), and oxynitrides, the interface's own dipole and the other properties are unchecked.", "properties": {"barrier for holes": {"bar": "missed, with an error in a change of 0.63 eV, where 0.5 was allowed and predicting no change gives 1.03", "least_change_taken_as_resolved": "0.65 eV"}}, "failed": {"barrier for electrons": "an error in a change of 1.63 eV, against a bar of 0.50 and 1.60 for predicting no change"}}, "caveats": ["The hybrid's gaps of these glasses can miss those of real films by about 2 eV either way. Silica's is 9.9 eV against a measured 8.9 (Afanas'ev and Stesmans, 2000), and MgO's barriers on GaN are 2.3 eV for holes and 0.1 for electrons, against a measured 1.2 and 2.8 (Supardan and colleagues, 2019)."], "caution": "Some of these results are doubtful; see the notes after them.", "quench_ps": 13.8, "partly_crystallised": false, "density_g_cm3": 2.182, "optical_permittivity_zz": 2.289, "gap_ev": {"r2scan": 5.951, "hse06": 6.979, "dielectric_dependent_pbe0": 9.529, "dielectric_dependent_pbe0_with_vibrations": 9.488}, "cations": {"B": {"anions_around": 3.0, "median_bond_angstrom": 1.375}, "Si": {"anions_around": 4.0, "median_bond_angstrom": 1.622}}, "largest_force_left_ev_angstrom": 0.062, "structure_from_learned_potential": {"lattice_angstrom": [[11.907, 0.0, 0.0], [0.0, 11.907, 0.0], [0.0, 0.0, 11.907]], "sites_fractional": [["Si", 0.9462, 0.8691, 0.1858], ["O", 0.3335, 0.447, 0.7859], ["N", 0.1233, 0.5744, 0.2217], ["Si", 0.3271, 0.2361, 0.3113], ["O", 0.1131, 0.112, 0.5257], ["Si", 0.5574, 0.3146, 0.2908], ["O", 0.1593, 0.5139, 0.4408], ["O", 0.5143, 0.1416, 0.9054], ["N", 0.6234, 0.392, 0.1885], ["O", 0.7136, 0.9848, 0.3735], ["O", 0.5784, 0.5941, 0.6704], ["N", 0.6437, 0.1019, 0.7209], ["O", 0.5509, 0.3922, 0.9962], ["O", 0.4764, 0.5224, 0.1273], ["O", 0.4813, 0.7534, 0.8024], ["O", 0.4222, 0.3221, 0.2594], ["O", 0.0094, 0.7323, 0.899], ["B", 0.4206, 0.7428, 0.8982], ["O", 0.6397, 0.8095, 0.2572], ["Si", 0.1482, 0.3834, 0.4025], ["Si", 0.2295, 0.0205, 0.1962], ["B", 0.0922, 0.6343, 0.6796], ["O", 0.1622, 0.9041, 0.9203], ["Si", 0.474, 0.6777, 0.6892], ["Si", 0.8115, 0.9607, 0.8887], ["B", 0.6802, 0.9807, 0.4834], ["Si", 0.2758, 0.8289, 0.3742], ["O", 0.0342, 0.1519, 0.3488], ["B", 0.7876, 0.6806, 0.4336], ["O", 0.3354, 0.0519, 0.8914], ["Si", 0.9621, 0.2528, 0.7154], ["B", 0.7767, 0.5864, 0.0528], ["B", 0.1467, 0.1312, 0.6352], ["B", 0.2833, 0.5392, 0.7353], ["O", 0.4475, 0.1358, 0.6647], ["O", 0.155, 0.3712, 0.8864], ["Si", 0.9641, 0.8077, 0.4219], ["O", 0.8985, 0.2638, 0.5944], ["B", 0.7245, 0.0176, 0.683], ["O", 0.8528, 0.64, 0.9861], ["O", 0.9791, 0.6132, 0.6605], ["O", 0.8685, 0.9736, 0.1456], ["Si", 0.3733, 0.563, 0.0478], ["O", 0.4031, 0.1366, 0.3679], ["B", 0.5003, 0.1037, 0.3148], ["Si", 0.4575, 0.8826, 0.527], ["N", 0.6967, 0.2787, 0.8928], ["Si", 0.6509, 0.4843, 0.6997], ["B", 0.8196, 0.27, 0.8927], ["B", 0.3992, 0.1482, 0.8973], ["O", 0.3475, 0.2519, 0.8983], ["N", 0.056, 0.3068, 0.4787], ["O", 0.0323, 0.8363, 0.0863], ["O", 0.4055, 0.8385, 0.4101], ["Si", 0.0371, 0.8569, 0.951], ["B", 0.2222, 0.645, 0.207], ["O", 0.3705, 0.9643, 0.5937], ["B", 0.0803, 0.4649, 0.1962], ["B", 0.9531, 0.6348, 0.9285], ["O", 0.8304, 0.7887, 0.4312], ["O", 0.0065, 0.4423, 0.1123], ["O", 0.0161, 0.8526, 0.5393], ["O", 0.3689, 0.8332, 0.944], ["O", 0.5709, 0.954, 0.51], ["Si", 0.0848, 0.1577, 0.2229], ["O", 0.0719, 0.1719, 0.7126], ["O", 0.296, 0.9766, 0.0885], ["O", 0.263, 0.3106, 0.4066], ["O", 0.919, 0.451, 0.5218], ["B", 0.5481, 0.4375, 0.1015], ["B", 0.6238, 0.376, 0.908], ["O", 0.7415, 0.0743, 0.9229], ["O", 0.5882, 0.3575, 0.4173], ["O", 0.1404, 0.7321, 0.645], ["O", 0.6215, 0.3856, 0.6121], ["O", 0.7864, 0.5036, 0.7026], ["Si", 0.289, 0.9416, 0.9573], ["O", 0.7016, 0.6465, 0.117], ["O", 0.7683, 0.4717, 0.0624], ["B", 0.3574, 0.0689, 0.6378], ["O", 0.2517, 0.9379, 0.2989], ["Si", 0.873, 0.5471, 0.6068], ["O", 0.5824, 0.1794, 0.2857], ["O", 0.8912, 0.3095, 0.9723], ["Si", 0.6368, 0.9452, 0.2659], ["O", 0.7797, 0.9461, 0.7567], ["O", 0.7655, 0.8855, 0.9948], ["O", 0.4856, 0.769, 0.5919], ["Si", 0.9311, 0.3278, 0.1], ["N", 0.1605, 0.5504, 0.7377], ["Si", 0.0778, 0.4601, 0.8176], ["O", 0.8705, 0.212, 0.8051], ["O", 0.7919, 0.624, 0.5311], ["B", 0.0662, 0.1855, 0.453], ["O", 0.9984, 0.8807, 0.3123], ["O", 0.9476, 0.9486, 0.8998], ["Si", 0.6433, 0.1472, 0.8607], ["O", 0.5885, 0.2028, 0.5447], ["O", 0.3519, 0.6157, 0.6841], ["N", 0.2344, 0.7067, 0.313], ["O", 0.858, 0.7653, 0.201], ["O", 0.2929, 0.6458, 0.119], ["O", 0.008, 0.2235, 0.1355], ["O", 0.615, 0.4552, 0.827], ["O", 0.5117, 0.9943, 0.2858], ["O", 0.6736, 0.9881, 0.1424], ["B", 0.7684, 0.9505, 0.0919], ["B", 0.1207, 0.8076, 0.5608], ["O", 0.2065, 0.8329, 0.4912], ["Si", 0.7343, 0.7168, 0.2279], ["B", 0.5601, 0.1459, 0.6414], ["O", 0.9955, 0.5336, 0.8967], ["B", 0.737, 0.399, 0.1505], ["O", 0.3129, 0.4488, 0.0067], ["N", 0.2331, 0.1658, 0.2275], ["O", 0.1062, 0.3794, 0.271], ["Si", 0.2912, 0.3745, 0.8944], ["O", 0.999, 0.3816, 0.74], ["O", 0.7422, 0.6354, 0.3388], ["O", 0.094, 0.0297, 0.172], ["O", 0.0185, 0.6805, 0.4099], ["Si", 0.1281, 0.6202, 0.3592], ["B", 0.5996, 0.3158, 0.524], ["O", 0.8227, 0.3314, 0.1856], ["O", 0.7503, 0.0041, 0.5706], ["B", 0.9545, 0.343, 0.5297], ["O", 0.2536, 0.1096, 0.6667], ["O", 0.4137, 0.637, 0.9424]]}, "structure_after_r2scan": {"lattice_angstrom": [[11.635, -0.049, -0.143], [-0.049, 11.943, -0.172], [-0.143, -0.172, 12.039]], "sites_fractional": [["Si", 0.9416, 0.8689, 0.1918], ["O", 0.334, 0.4482, 0.7886], ["N", 0.1213, 0.5743, 0.2185], ["Si", 0.3313, 0.2418, 0.315], ["O", 0.1106, 0.1166, 0.5076], ["Si", 0.5666, 0.3149, 0.2912], ["O", 0.1544, 0.5189, 0.4365], ["O", 0.5109, 0.1386, 0.9027], ["N", 0.6322, 0.3882, 0.1888], ["O", 0.7176, 0.9812, 0.3794], ["O", 0.5788, 0.5946, 0.673], ["N", 0.6434, 0.0967, 0.7196], ["O", 0.5571, 0.3967, 0.9965], ["O", 0.4813, 0.5201, 0.1333], ["O", 0.4927, 0.75, 0.8143], ["O", 0.4277, 0.3246, 0.2616], ["O", 0.0107, 0.7272, 0.9056], ["B", 0.4306, 0.7453, 0.9082], ["O", 0.6284, 0.807, 0.2594], ["Si", 0.1448, 0.388, 0.3972], ["Si", 0.2361, 0.0183, 0.2045], ["B", 0.0923, 0.635, 0.6782], ["O", 0.1635, 0.8983, 0.9379], ["Si", 0.476, 0.6795, 0.6982], ["Si", 0.8065, 0.9592, 0.894], ["B", 0.689, 0.9755, 0.4892], ["Si", 0.2759, 0.8304, 0.3793], ["O", 0.0264, 0.1586, 0.333], ["B", 0.779, 0.6796, 0.4332], ["O", 0.3246, 0.0562, 0.9069], ["Si", 0.9555, 0.2531, 0.6994], ["B", 0.7764, 0.5847, 0.0562], ["B", 0.1427, 0.1334, 0.6183], ["B", 0.2827, 0.5402, 0.7408], ["O", 0.4496, 0.1468, 0.6532], ["O", 0.1508, 0.375, 0.8828], ["Si", 0.9586, 0.8091, 0.4237], ["O", 0.8898, 0.2662, 0.5795], ["B", 0.7279, 0.0135, 0.6864], ["O", 0.851, 0.6405, 0.9913], ["O", 0.9773, 0.6147, 0.6544], ["O", 0.8657, 0.9719, 0.1464], ["Si", 0.3786, 0.5665, 0.0537], ["O", 0.4101, 0.1484, 0.3769], ["B", 0.5043, 0.1086, 0.3216], ["Si", 0.4612, 0.88, 0.5342], ["N", 0.6946, 0.2793, 0.8853], ["Si", 0.6484, 0.4834, 0.7015], ["B", 0.8195, 0.2695, 0.8796], ["B", 0.3934, 0.1501, 0.9026], ["O", 0.3454, 0.2551, 0.8994], ["N", 0.0509, 0.3105, 0.4683], ["O", 0.0282, 0.8282, 0.096], ["O", 0.4093, 0.8323, 0.417], ["Si", 0.0357, 0.8512, 0.9633], ["B", 0.2214, 0.6464, 0.2085], ["O", 0.3748, 0.9678, 0.5936], ["B", 0.0833, 0.4631, 0.1894], ["B", 0.9491, 0.6318, 0.9295], ["O", 0.8224, 0.788, 0.434], ["O", 0.0178, 0.4354, 0.0984], ["O", 0.0133, 0.8501, 0.5431], ["O", 0.3789, 0.8391, 0.9479], ["O", 0.5797, 0.9449, 0.5162], ["Si", 0.0872, 0.1551, 0.214], ["O", 0.0644, 0.1698, 0.6939], ["O", 0.3089, 0.9726, 0.1019], ["O", 0.2643, 0.32, 0.4045], ["O", 0.9106, 0.4525, 0.5127], ["B", 0.5544, 0.4366, 0.1043], ["B", 0.6259, 0.3787, 0.9064], ["O", 0.7433, 0.0784, 0.9223], ["O", 0.6007, 0.3544, 0.4192], ["O", 0.1438, 0.7308, 0.644], ["O", 0.6097, 0.3832, 0.6159], ["O", 0.7864, 0.5022, 0.6967], ["Si", 0.2933, 0.9416, 0.9704], ["O", 0.6954, 0.6423, 0.1164], ["O", 0.7776, 0.4708, 0.0673], ["B", 0.3591, 0.0753, 0.6301], ["O", 0.2552, 0.9411, 0.3089], ["Si", 0.8677, 0.5476, 0.6004], ["O", 0.5878, 0.1791, 0.2843], ["O", 0.8965, 0.3063, 0.9588], ["Si", 0.633, 0.9426, 0.2734], ["O", 0.7766, 0.9408, 0.762], ["O", 0.75, 0.8897, 0.9951], ["O", 0.4826, 0.7721, 0.6057], ["Si", 0.9403, 0.3211, 0.0856], ["N", 0.1578, 0.5522, 0.7399], ["Si", 0.0722, 0.4608, 0.8124], ["O", 0.8652, 0.2134, 0.7888], ["O", 0.7825, 0.6238, 0.5285], ["B", 0.0608, 0.1902, 0.4384], ["O", 0.9927, 0.8848, 0.3191], ["O", 0.9442, 0.9413, 0.9129], ["Si", 0.6408, 0.1462, 0.8576], ["O", 0.6035, 0.1995, 0.5434], ["O", 0.3514, 0.6175, 0.6935], ["N", 0.2303, 0.7105, 0.3137], ["O", 0.8489, 0.7676, 0.2059], ["O", 0.2968, 0.6472, 0.1257], ["O", 0.0197, 0.2164, 0.1165], ["O", 0.6197, 0.4595, 0.8294], ["O", 0.5091, 0.9971, 0.2979], ["O", 0.6664, 0.9834, 0.1512], ["B", 0.76, 0.9491, 0.0956], ["B", 0.1206, 0.8058, 0.5629], ["O", 0.2056, 0.8335, 0.4938], ["Si", 0.7244, 0.7145, 0.229], ["B", 0.5662, 0.1468, 0.6368], ["O", 0.9833, 0.5308, 0.888], ["B", 0.7468, 0.394, 0.1485], ["O", 0.3136, 0.4548, 0.0058], ["N", 0.2376, 0.1642, 0.2316], ["O", 0.1048, 0.3805, 0.2654], ["Si", 0.2899, 0.378, 0.8943], ["O", 0.9976, 0.3805, 0.728], ["O", 0.734, 0.6338, 0.3364], ["O", 0.0983, 0.0237, 0.1713], ["O", 0.0113, 0.6825, 0.4033], ["Si", 0.1235, 0.6225, 0.3551], ["B", 0.6053, 0.3125, 0.5246], ["O", 0.8339, 0.3224, 0.1732], ["O", 0.7615, 0.0017, 0.5768], ["B", 0.9477, 0.3453, 0.5189], ["O", 0.2516, 0.1136, 0.6537], ["O", 0.4235, 0.6432, 0.9562]]}, "notes_on_the_results": {"known_limit": "Against 12 measured cases on GaN and SiC, ten of this method's conduction edges were within about 0.8 eV, as often high as low. MgO's was about 3 eV too low, and that of an oxide of Al and Ti 1.5 eV too high. So a change in the barrier for electrons between insulators was no better than predicting none. "}, "run_times": ["r²SCAN and HSE06 on the channel's crystal in our DFT code (4 atoms): 11 s on 16 vCPUs (Intel Xeon).", "melt, quench and vibrations of the glass with PET-MAD, 6 runs (128 atoms): 2,780 to 3,045 s each on 4 vCPUs (AMD EPYC).", "r²SCAN relaxation of the glass in our DFT code, 6 runs (128 atoms): 94 to 428 s each on 16 vCPUs (AMD EPYC, Intel Xeon).", "levels of the glass in our DFT code, once with HSE06 and twice with dielectric-dependent PBE0, 6 runs (128 atoms): 265 to 539 s each on 16 vCPUs (AMD EPYC, Intel Xeon).", "melt and quench of the insulator on the channel with PET-MAD, 10 runs (310 atoms): 1,288 to 3,826 s each on 16 vCPUs (AMD EPYC).", "r²SCAN relaxation of the stack in our DFT code, 10 runs (400 atoms): 438 to 1,056 s each on 16 vCPUs (AMD EPYC, Intel Xeon)."]}